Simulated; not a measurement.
{"series": "RuI3* → RuI2* + I*, on the clean faces of conductors", "what_changes": "the face", "about": "These values are gathered from the members' own records, and the series may have further members that aren't given here. A pair of members is compared in the methods that have both. The methods disagree on it if two put it in opposite orders, each by more than any stated margin, and it's otherwise too close to tell if one is within that margin. Signs are counted likewise. A percentage is null where the mean size is within the margin. Agreement between methods doesn't show that they're right.", "quantities": [{"quantity": "the reaction's energy, in eV", "methods_and_checks": ["Plane-wave PAW DFT. rev-vdW-DF2 made the structures and vibrations, from starts that learned potentials proposed, and r²SCAN+rVV10, optB88-vdW and RPBE are single points on those structures. optB88-vdW is close kin to rev-vdW-DF2, so their agreement shows little, and RPBE has no dispersion, so it binds large fragments too weakly. A star marks what is adsorbed. Each fragment is alone in its cell on a clean face, where a film that grows is crowded and rough. Energies are electronic, with no zero-point energy unless they say so. Against 9 binding energies of H, O and small molecules on Ru, Rh and Ir, derived from measurements, the mean absolute error was 0.33 eV (29% of the mean size) in rev-vdW-DF2, 0.49 (43%) in r²SCAN+rVV10, 0.33 (29%) in optB88-vdW and 0.29 (25%) in RPBE. In rev-vdW-DF2, all of them were too strong. RPBE's error is mostly that of NH₃ and two alkanes, which it binds too weakly or not at all. In rev-vdW-DF2, 7 differences between them of over 0.2 eV (0.61 on average) were 25% off, and 100% had the right sign. So rev-vdW-DF2 missed our pass mark (0.2 eV and 25%, with differences under 50% off and 85% right in sign). Trends between faces are barely tested. No measured case had a halogen, a precursor or a large ligand, or was on Mo or a compound. In all 26 whole reactions that were checked against tabulated enthalpies (of metal halides, carbonyls and RuO₄), all four methods put the way from the gaseous precursor to the film too far uphill, by a mean 1.6 to 1.9 eV a molecule (47% to 57% of the mean size). Their spread doesn't show this error, and how it's shared among the steps is unknown."], "members": [{"member": "CsCl-type RuSi(110)", "rev-vdW-DF2": 0.01, "r²SCAN+rVV10": -0.03, "optB88-vdW": -0.06, "RPBE": -0.19}, {"member": "Ru(0001)", "rev-vdW-DF2": -0.26, "r²SCAN+rVV10": -0.28, "optB88-vdW": -0.28, "RPBE": -0.33}], "agreement": {"margin": 0.05, "all methods but RPBE": {"on_each_member's_sign": {"agree": 1, "disagree": 0, "too_close_to_tell": 1}, "on_each_pair's_order": {"agree": 1, "disagree": 0}}, "all methods": {"on_each_member's_sign": {"agree": 1, "disagree": 0, "too_close_to_tell": 1}, "on_each_pair's_order": {"agree": 1, "disagree": 0}}, "r²SCAN+rVV10 against rev-vdW-DF2": {"on_each_member's_sign": {"agree": 1, "disagree": 0, "too_close_to_tell": 1}, "on_each_pair's_order": {"agree": 1, "disagree": 0}, "mean_difference": -0.03, "mean_absolute_difference_as_percent_of_the_mean_size": 22.2, "mean_absolute_difference_in_changes_between_members_as_percent_of_their_mean_size": 7.4}, "optB88-vdW against rev-vdW-DF2": {"on_each_member's_sign": {"agree": 1, "disagree": 0, "too_close_to_tell": 1}, "on_each_pair's_order": {"agree": 1, "disagree": 0}, "mean_difference": -0.045, "mean_absolute_difference_as_percent_of_the_mean_size": 33.3, "mean_absolute_difference_in_changes_between_members_as_percent_of_their_mean_size": 18.5}, "RPBE against rev-vdW-DF2": {"on_each_member's_sign": {"agree": 1, "disagree": 0, "too_close_to_tell": 1}, "on_each_pair's_order": {"agree": 1, "disagree": 0}, "mean_difference": -0.135, "mean_absolute_difference_as_percent_of_the_mean_size": 100.0, "mean_absolute_difference_in_changes_between_members_as_percent_of_their_mean_size": 48.1}}}, {"quantity": "the barrier, as the rise from the reactants to the highest of them, the top and the products, in eV", "methods_and_checks": ["Plane-wave PAW DFT. rev-vdW-DF2 made the structures and vibrations, from starts that learned potentials proposed, and r²SCAN+rVV10, optB88-vdW and RPBE are single points on those structures. optB88-vdW is close kin to rev-vdW-DF2, so their agreement shows little, and RPBE has no dispersion, so it binds large fragments too weakly. A star marks what is adsorbed. Each fragment is alone in its cell on a clean face, where a film that grows is crowded and rough. Energies are electronic, with no zero-point energy unless they say so. Against 15 barriers of small molecules on Ru, Rh, Ir and NiAl, derived from measurements (three are those of functionals that match molecular beams, one of them RPBE), the mean absolute error was 0.41 eV (46% of the mean size) in rev-vdW-DF2, 0.50 (55%) in r²SCAN+rVV10, 0.35 (39%) in optB88-vdW and 0.16 (18%) in RPBE. On average rev-vdW-DF2 put the 7 from the gas 0.56 eV (77%) too low, the 5 splittings on the surface 0.29 eV (31%) too low and the 3 recombinations 0.28 eV (22%) too high. In rev-vdW-DF2, 29 differences between them of over 0.2 eV (0.87 on average) were 58% off, and 86% had the right sign. So rev-vdW-DF2 missed our pass mark (0.2 eV and 25%, with differences under 50% off and 85% right in sign). RPBE met it. Trends between faces are barely tested. No measured case had a halogen, a precursor or a large ligand, or was on Mo or a silicide. In all 26 whole reactions that were checked against tabulated enthalpies (of metal halides, carbonyls and RuO₄), all four methods put the way from the gaseous precursor to the film too far uphill, by a mean 1.6 to 1.9 eV a molecule (47% to 57% of the mean size). Their spread doesn't show this error, and how it's shared among the steps is unknown."], "members": [{"member": "CsCl-type RuSi(110)", "rev-vdW-DF2": 0.2, "r²SCAN+rVV10": 0.17, "optB88-vdW": 0.13, "RPBE": 0.12}, {"member": "Ru(0001)", "rev-vdW-DF2": 0.13, "r²SCAN+rVV10": 0.14, "optB88-vdW": 0.09, "RPBE": 0.09}], "agreement": {"margin": 0.05, "all methods but RPBE": {"on_each_member's_sign": {"agree": 2, "disagree": 0}, "on_each_pair's_order": {"agree": 0, "disagree": 0, "too_close_to_tell": 1}}, "all methods": {"on_each_member's_sign": {"agree": 2, "disagree": 0}, "on_each_pair's_order": {"agree": 0, "disagree": 0, "too_close_to_tell": 1}}, "r²SCAN+rVV10 against rev-vdW-DF2": {"on_each_member's_sign": {"agree": 2, "disagree": 0}, "on_each_pair's_order": {"agree": 0, "disagree": 0, "too_close_to_tell": 1}, "mean_difference": -0.01, "mean_absolute_difference_as_percent_of_the_mean_size": 12.1, "mean_absolute_difference_in_changes_between_members_as_percent_of_their_mean_size": 57.1}, "optB88-vdW against rev-vdW-DF2": {"on_each_member's_sign": {"agree": 2, "disagree": 0}, "on_each_pair's_order": {"agree": 0, "disagree": 0, "too_close_to_tell": 1}, "mean_difference": -0.055, "mean_absolute_difference_as_percent_of_the_mean_size": 33.3, "mean_absolute_difference_in_changes_between_members_as_percent_of_their_mean_size": 42.9}, "RPBE against rev-vdW-DF2": {"on_each_member's_sign": {"agree": 2, "disagree": 0}, "on_each_pair's_order": {"agree": 0, "disagree": 0, "too_close_to_tell": 1}, "mean_difference": -0.06, "mean_absolute_difference_as_percent_of_the_mean_size": 36.4, "mean_absolute_difference_in_changes_between_members_as_percent_of_their_mean_size": 57.1}}}]}